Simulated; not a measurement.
{"formula": "MgScSe2", "space_group": "R-3m", "property": "plasma frequency and Fermi velocity", "method": {"name": "r²SCAN", "program": "The DFT code and BoltzTraP2 26.3.1", "known_error": "In our tests on 28 metals, its plasma frequencies missed the measured ones by 13% in the median and were mostly too high, most of all in the magnets Fe and FeSn, at 1.7 and 2.6 times the measured."}, "notes": ["BoltzTraP2 interpolated the bands from 290 irreducible k-points. The sums over the Fermi surface are at 300 K, without spin–orbit coupling. The plasma frequency is Drude's, unscreened. All electrons are taken to have one mean free path λ, which isn't calculated. Correlations that make electrons heavier are left out."], "values": {"plasma_frequency_eV": 3.51, "rms_fermi_velocity_1e5_m_per_s": 4.3, "resistivity_times_mean_free_path_1e-16_ohm_m2": 17.8, "lowest_plasma_frequency_eV": 2.68, "highest_plasma_frequency_eV": 3.86, "resistivity_times_mean_free_path_along_best_axis_1e-16_ohm_m2": 14.8, "resistivity_times_mean_free_path_along_worst_axis_1e-16_ohm_m2": 30.2}, "structure": {"cell": {"a": 3.809, "c": 19.557}, "sites": [["Mg", "3a", 0, 0, 0], ["Sc", "3b", 0, 0, 0.5], ["Se", "6c", 0, 0, 0.252]], "relaxed_in": "r²SCAN", "starting_structure": "a calculated one from the Alexandria database"}, "ground_state": {"method": "r²SCAN", "program": "dft", "energy_above_hull_meV_per_atom": 95, "magnetic_order": "none"}, "notes_on_the_results": {"notes": ["The plasma frequency is 3.86 eV in the ab plane and 2.68 along c, with a root mean square of 3.51. On their own k-mesh, these sums have 0.52 states per eV and atom at the Fermi level.", "The resistivity times λ is 14.8 × 10⁻¹⁶ Ω m² in the ab plane and 30.2 along c, with a harmonic mean of 17.8."]}, "run_times": {"this_property": ["r²SCAN single point with band energies, 3 runs (4 atoms, 500 k-points): from 12 s (bands at 320 k-points) to 24 s (bands at 290 k-points) on 4 vCPUs (Intel Xeon), summing to 54 s.", "BoltzTraP2, band interpolation and Boltzmann transport, 2 runs (4 atoms, 3 bands): 5 s (98 irreducible k-points) and 6 s (290 irreducible k-points) on 4 vCPUs (AMD EPYC).", "Together these used 4.3 vCPU-minutes."]}}